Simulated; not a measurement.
{"formula": "CaHfF6", "space_group": "Fm-3m", "property": "effective masses", "method": {"name": "r²SCAN without spin–orbit coupling or phonons, as the bare bands' conductivity masses, averaged over each edge's carriers at 300 K", "program": "The DFT code and BoltzTraP2 26.3.1", "known_error": "We have no test on bands as narrow as its holes', whose masses depend strongly on the functional, and whose real carriers often hop as small polarons, while in our tests the electrons' masses of 12 semiconductors were 8% off HSE06's."}, "notes": ["The distance to the next band is the least at one k-point, among the states within 0.1 eV of the edge.", "The remaining notes are on the crystal's structure and ground state.", "The gap of a halide in r²SCAN is typically 25 to 35% too narrow, by our tests."], "structure": {"cell": {"a": 8.506}, "sites": [["Ca", "4a", 0, 0, 0], ["Hf", "4b", 0.5, 0.5, 0.5], ["F", "24e", 0.2646, 0, 0]], "relaxed_in": "r²SCAN", "starting_structure": "a calculated one, made by putting other elements into a structure from the Materials Project or the Crystallography Open Database and relaxing it with the learned potential PET-OMat"}, "values": {"electron_mass_mₑ": 0.67, "electron_density_of_states_mass_mₑ": 0.66, "effective_density_of_conduction_states_at_300_K_per_cm3": 1.4e+19, "conduction_bottom_at": "Γ", "distance_to_the_next_conduction_band_eV": 0.17, "hole_mass_mₑ": 5.8, "hole_density_of_states_mass_mₑ": 21, "effective_density_of_valence_states_at_300_K_per_cm3": 2.5e+21, "valence_top_at": "Γ", "distance_to_the_next_valence_band_eV": 0.0}, "ground_state": {"method": "r²SCAN", "program": "dft", "energy_above_hull_meV_per_atom": 26, "magnetic_order": "none"}, "notes_on_the_results": {"notes": ["Three bands meet at the valence top.", "The remaining notes are on the crystal's structure and ground state.", "Another structure of this formula, one from our own calculations in space group P4_2/m, lies 20 meV per atom below the crystal."]}, "run_times": {"this_property": ["r²SCAN single point with band energies, 4 runs (8 atoms, 4×4×4 k-mesh): from 5 s (bands at 1 k-point) to 13 s (bands at 104 k-points) on 4 vCPUs (AMD EPYC), summing to 34 s.", "r²SCAN single point with band energies, 2 runs (8 atoms, 4×4×4 k-mesh, bands at 320 k-points): 7 to 12 s each on 16 vCPUs (AMD EPYC).", "BoltzTraP2, band interpolation and Boltzmann transport (8 atoms, 13 bands, 178 irreducible k-points): 13 s on 4 vCPUs (Intel Xeon).", "Together these used 8.2 vCPU-minutes."]}}